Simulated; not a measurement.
{"formula": "Ba3PaTi2O9", "space_group": "P-3m1", "property": "relaxed structure and formation energy", "method": {"name": "r²SCAN", "program": "dft", "known_error": "On compounds of Pa to Cm in our tests, with or without rVV10, it missed over 50 measured formation enthalpies by 0.07 to 0.08 eV per atom and 147 volumes by 2.2% on average. Its competing phases and elements may have used any of our builds. Put on one zero, their energies agreed within 0.13 meV per atom in nine of ten, but about one magnetic run in fifty ended in another state."}, "notes": ["A learned potential took the relaxation's first steps, and DFT finished it. No distortion of lower symmetry was looked for, except any that an order of spins or orbitals brings, so the crystal may be unstable against one.", "The values with spin–orbit coupling rest on a further run, with no atom moved and the spins started along c. All the others leave it out. With Pa to Cm we haven't tested the coupling's effect on the formation energy against measurement, and it can differ much between functionals and between programs.", "The hull is built from a list of measured and predicted phases of these elements, in the same method. Most of those were relaxed by a learned potential and then loosely by DFT, which in a few left the potential's cell as it was.", "In our tests the cohesive energies of 22 transition metals missed by 0.4 eV per atom on average, and a compound carries its elements' errors in proportion.", "In our tests the cohesive energies of Th to Cm missed by up to 1 eV per atom.", "The states at the Fermi level are averaged over about 0.1 eV.", "A label such as Ba1 counts that element's sites, in the structure's order.", "Our list of phases has no other structure of this formula, so none was compared.", "Few compounds of Pa have been made, so a missing competing phase is likelier than usual.", "Protactinium has no stable isotope, so this crystal is radioactive.", "Without a U, r²SCAN can turn an insulating oxide or halide with moments into a metal.", "r²SCAN can give a metal moments that are too large, or that the real one lacks, and can choose the wrong order."], "caution": "Some of these results are doubtful; see the notes after them.", "values": {"formation_energy_eV_per_atom": -3.457, "energy_above_hull_meV_per_atom": 0, "cohesive_energy_eV_per_atom": 6.62, "band_gap_eV": 0.0, "states_at_fermi_level_per_eV_per_atom": 0.24, "unenhanced_sommerfeld_coefficient_mJ_per_K2_per_mol_of_atoms": 0.55, "density_g_per_cm3": 6.88, "volume_Å3_per_atom": 14.21, "magnetic_order": "ferromagnetic", "kind_of_order_is_decided_in_this_method": false, "net_moment_μB_per_formula_unit": 1.0, "formation_energy_with_spin_orbit_eV_per_atom": -3.466, "band_gap_with_spin_orbit_eV": 0.0, "states_at_fermi_level_with_spin_orbit_per_eV_per_atom": 0.24, "dimensions_of_bonding": 3, "is_polar": false, "nearest_neighbours_Å": {"Ti–O": 2.0, "Pa–O": 2.17, "Ba–O": 2.85}, "neighbours": {"Ba1": "12 O (6 at 2.91 and 6 at 2.92 Å) [BaO₁₂ cuboctahedron]", "Ba2": "12 O (3 at 2.85, 6 at 2.92 and 3 at 3.06 Å) [BaO₁₂ cuboctahedron]", "Pa": "6 O at 2.17 Å [PaO₆ octahedron]", "Ti": "6 O (3 at 2.00 and 3 at 2.05 Å) [TiO₆ octahedron, angles 87 to 94°]", "O1": "2 Ti at 2.00 Å (180° apart) and 4 Ba (2 at 2.85 and 2 at 2.92 Å)", "O2": "1 Ti at 2.05 Å, 1 Pa at 2.17 Å and 4 Ba (1 at 2.91, 2 at 2.92 and 1 at 3.06 Å)"}, "shortest_distances_of_other_pairs_Å": {"Ba–Ti": 3.38, "Ba–Pa": 3.61}, "lowest_mixture_of_other_formulas": [{"formula": "BaTiO3", "space_group": "R3m", "share_of_atoms": 0.444, "formation_energy_eV_per_atom": -3.408, "structure_is_from": "the Materials Project"}, {"formula": "Ba2Pa2O7", "space_group": "Imma", "share_of_atoms": 0.367, "formation_energy_eV_per_atom": -3.695, "structure_is_by_analogy": true}, {"formula": "Ba2TiO4", "space_group": "P2_1/c", "share_of_atoms": 0.156, "formation_energy_eV_per_atom": -3.286, "structure_is_from": "the Materials Project"}, {"formula": "Ti2O", "space_group": "Pnnm", "share_of_atoms": 0.033, "formation_energy_eV_per_atom": -1.986, "structure_is_by_analogy": true}], "energy_above_that_mixture_meV_per_atom": -10}, "structure": {"cell": {"a": 5.84, "c": 7.218}, "sites": [["Ba", "1a", 0, 0, 0], ["Ba", "2d", "1/3", "2/3", 0.3188], ["Pa", "1b", 0, 0, 0.5], ["Ti", "2d", "1/3", "2/3", 0.8504], ["O", "3e", 0.5, 0, 0], ["O", "6i", 0.1728, 0.8272, 0.678]], "relaxed_in": "r²SCAN", "before_relaxation": {"source": "a calculated one from the Alexandria database", "space_group": "P-3m1", "cell": {"a": 5.893, "c": 7.284}, "sites": [["Ba", "1a", 0, 0, 0], ["Ba", "2d", "1/3", "2/3", 0.3195], ["Pa", "1b", 0, 0, 0.5], ["Ti", "2d", "1/3", "2/3", 0.8502], ["O", "3e", 0.5, 0, 0], ["O", "6i", 0.1724, 0.8276, 0.6772]]}}, "notes_on_the_results": {"notes": ["Another state ties with parallel spins, which are shown by convention.", "Through its 12 O, Ba1 shares faces with 6 Ba, 2 Pa and 6 Ti, and corners with 12 Ba. Through its 12 O, Ba2 shares faces with 6 Ba, 3 Pa and 5 Ti, and corners with 12 Ba. Through its 6 O, Pa shares faces with 8 Ba, and corners with 6 Ti. Through its 6 O, Ti shares faces with 8 Ba, and corners with 3 Pa and 3 Ti (Ti–O–Ti 180°).", "The formation energy is relative to bcc Ba, tetragonal Pa, ω-Ti (lower in r²SCAN than its usual form) and O₂ molecules.", "The relaxed crystal is itself among the listed phases, one from Alexandria.", "The magnetic order is undecided, since the lowest states are too close to rank with confidence.", "The Ti ions lie on a symmetry axis and, by a rough count from the net moment, may have their d level partly filled, and no run started from a Jahn–Teller distortion that alternates from ion to ion. So r²SCAN could have missed a gap that needs such a distortion, or an order of the orbitals or charges.", "Its Fermi level lies about 0.3 eV above a gap of about 2.8 eV, with 1 electron between them for every 15 atoms."]}, "run_times": {"relaxation_and_ground_state": ["The learned potential PET-MAD, first guess at the structure, which DFT may not use (15 atoms): 11 s on 4 vCPUs (AMD EPYC).", "r²SCAN single point, 5 runs (15 atoms): from 9 s (100 k-points, light settings) to 26 s (4×4×4 k-mesh, spin-polarised) on 4 vCPUs, summing to 83 s.", "r²SCAN single point, 5 runs (spin-polarised): from 8 s (30 atoms, 50 k-points, light settings) to 40 s (60 atoms, 48 k-points, light settings) on 16 vCPUs, summing to 99 s.", "r²SCAN relaxation (15 atoms, 240 k-points, spin-polarised, 7 steps): 9 s on 16 vCPUs (AMD EPYC).", "r²SCAN single point (15 atoms, 100 k-points, spin-polarised, light settings): 2.0 min on 4 vCPUs (Intel Xeon).", "r²SCAN single point, 5 runs (30 atoms, spin-polarised, light settings): from 10 s (50 k-points) to 68 s (72 k-points) on 16 vCPUs, summing to 2.8 min.", "r²SCAN single point with band energies, 2 runs (15 atoms, 486 k-points, spin-polarised): 10 s (bands at 23 k-points) and 27 s (bands at 117 k-points) on 16 vCPUs.", "r²SCAN single point with density of states (15 atoms, 100 k-points, 800-point k-mesh for the density of states, spin-polarised): 14 s on 16 vCPUs (Intel Xeon).", "r²SCAN+SOC single point with density of states (15 atoms, 100 k-points, 800-point k-mesh for the density of states): 18 s on 16 vCPUs (AMD EPYC).", "Together these used 1.8 vCPU-hours."]}}